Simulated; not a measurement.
{"formula": "TiVMn2", "space_group": "P4/mmm", "property": "magnetic ground state among collinear orders", "method": {"name": "r²SCAN", "program": "dft", "known_error": "On metals of V to Ni other than oxides and halides in our tests, it told rightly whether a magnet has a net moment or is an antiferromagnet in 82 of 96, made strong magnets' net moments 14% too large on average, and gave moments to 13 of 22 that have no magnetic order. Its competing phases and elements may have used any of our builds. Put on one zero, their energies agreed within 0.13 meV per atom in nine of ten, but about one magnetic run in fifty ended in another state."}, "notes": ["The moments are spins alone, and a site's is that within a sphere whose radius is about 0.4 of its atom's shortest bond.", "Moments that are too large can reverse the polarisation's sign, as they do in iron.", "In our tests r²SCAN made most magnetic metals' net moments too large, a few by over half. A weak moment can be several times too large, and even a large one may not be real."], "caution": "Some of these results are doubtful; see the notes after them.", "values": {"magnetic_order": "ferrimagnetic", "kind_of_order_is_decided_in_this_method": true, "net_moment_μB_per_formula_unit": 0.96, "magnetisation_T": 0.21, "site_moments_μB": {"Ti": -0.85, "V": -1.81, "Mn": 2.18}, "spin_polarisation_at_fermi_level_percent": -67, "list_of_orders": [{"order": "the ground state's order (spins opposed in all of the Mn–Ti pairs at 2.58 Å and none of the Mn–Mn pairs at 2.98 Å)", "energy_meV_per_magnetic_atom": 0}, {"order": "spins opposed in 1/3 of the Mn–Mn pairs at 2.98 Å (no moment on Ti, no moment on V and 0.4 μB on Mn)", "energy_meV_per_magnetic_atom": 153}, {"order": "spins opposed in 1/3 of the Mn–Mn pairs at 2.98 Å (no moment on Ti, no moment on V and 0.3 μB on Mn)", "energy_meV_per_magnetic_atom": 154}]}, "structure": {"cell": {"a": 4.218, "c": 2.984}, "sites": [["Ti", "1a", 0, 0, 0], ["V", "1c", 0.5, 0.5, 0], ["Mn", "2e", 0, 0.5, 0.5]], "relaxed_in": "r²SCAN", "starting_structure": "a calculated one from the Open Quantum Materials Database"}, "ground_state": {"method": "r²SCAN", "program": "dft", "energy_above_hull_meV_per_atom": 23}, "notes_on_the_results": {"notes": ["By their coarse meshes of k-points, the list's energies can be several meV off.", "The polarisation is averaged over about 0.1 eV, and is negative since it favours the minority spin.", "Another structure of this formula, one from OQMD in space group P4/mmm too but with its atoms arranged differently, lies 17 meV per atom below the crystal.", "Spins are opposed in all of the Mn–V pairs at 2.58 Å and in none of the Mn–Mn pairs at 2.98 Å.", "This is the lowest state found from 19 collinear starts. The list's distances and energies, per V or Mn atom, are from rougher runs with fewer k-points, on the structure relaxed from parallel spins. Some spins of a parallel start turned over by themselves, so there is no relaxed parallel state to compare with. The list leaves out further states, from +154 up."]}}